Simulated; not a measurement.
{"formula": "Ba4Ir", "space_group": "Fdd2", "property": "electric field gradients and quadrupole couplings", "method": {"name": "r²SCAN", "program": "our DFT code", "known_error": "In our tests on 74 crystals, none a known magnet or with a U, 83 quadrupole couplings lay typically 10% from the measured ones, but small ones can be far off, and in four salts with nearly degenerate d orbitals Fe's Mössbauer splittings were mostly 1.6 to 3 times too large."}, "notes": ["The gradients are for atoms at rest. Vzz is the tensor's principal value of largest size. A coupling is the size of eQVzz/h, for the isotope's tabulated quadrupole moment Q (Stone, IAEA, INDC(NDS)-0833, 2021). A site's number counts its element's sites in the structure's order. The gradients are calculated with harder PAW data than usual, which can change the gradients at elements other than Ir by about a tenth.", "Spin–orbit coupling is left out, which can move the gradients at and beside Ir. In our tests it moved some heavy elements' by next to nothing, and Bi's in Bi₂Se₃ by over half.", "The gradient at Ir is less sure than the known error says. In our repeats of gradients over 0.3 × 10²¹ V/m² that passed our other checks, our DFT code's and VASP's sizes differed by over a quarter at 17 of 48 sites of Ni and 12 of 44 of Ir, against 4% of all others.", "The gradients are those of the magnetic state, whose order, uneven filling of the orbitals or slight distortion can give a site a gradient or an asymmetry that the structure's symmetry forbids. Where it makes a site's atoms differ, the largest is given. An NQR line leaves out the hyperfine field of that order, which would split it.", "The remaining notes are on the crystal's structure and ground state.", "r²SCAN can give a metal moments that are too large, or that the real one lacks, and can choose the wrong order."], "caution": "Some of these results are doubtful; see the notes after them.", "values": {"sites": {"Ba1": {"Vzz_1e21_V_per_m2": 2.29, "asymmetry": 0.23, "isotope": "137Ba", "quadrupole_coupling_size_MHz": 13.0, "highest_NQR_line_MHz": 6.58}, "Ba2": {"Vzz_1e21_V_per_m2": -6.01, "asymmetry": 0.22, "isotope": "137Ba", "quadrupole_coupling_size_MHz": 34.3, "highest_NQR_line_MHz": 17.3}}}, "structure": {"cell": {"a": 14.856, "b": 15.127, "c": 9.21}, "sites": [["Ba", "16b", 0.1076, 0.0932, 0], ["Ba", "16b", 0.1084, 0.0978, 0.4707], ["Ir", "8a", 0, 0, 0.2148]], "relaxed_in": "r²SCAN", "starting_structure": "a calculated one from the Open Quantum Materials Database"}, "ground_state": {"method": "r²SCAN", "program": "our DFT code", "energy_above_hull_meV_per_atom": 8, "magnetic_order": "ferromagnetic", "kind_of_order_is_decided_in_this_method": false}, "notes_on_the_results": {"notes": ["By Löwdin's projections, Ir's d orbitals hold 8.31 electrons, and dxy + dx²−y² − (dxz + dyz)/2 − dz² is −0.02, with z along the axis of Vzz. These counts move charge from anions to cations, so they compare only between sites with like neighbours, and to about 0.03 electron. A positive imbalance makes Vzz more positive, but uneven p orbitals, which aren't counted, often outweigh it.", "At Ba1 and Ba2, a coarser mesh of k-points may change the gradient by up to a quarter, or by 0.04 × 10²¹ V/m² where it is small.", "Where the asymmetry is near 1, Vzz's sign and axis say little.", "The remaining notes are on the crystal's structure and ground state.", "The crystal lies 8 meV per atom above another structure of this formula, one from OQMD in space group Cmmm.", "The magnetic order is undecided, since a rougher run with opposed spins, which are slight within the atomic spheres, ended near or below parallel spins and wasn't followed up."]}, "run_times": {"this_property": ["Our DFT code, r²SCAN single point with electric field gradients, 2 runs (10 atoms, spin-polarised, 800 eV cutoff): 22 min (768 k-points) and 22 min (360 k-points) on 16 vCPUs (Intel Xeon).", "Our DFT code, r²SCAN single point (10 atoms, 6×6×6 k-mesh, spin-polarised): 9.6 min on 16 vCPUs (Intel Xeon).", "Together these used 14 vCPU-hours."]}}